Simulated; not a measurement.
{"formula": "Cs2PaS3", "space_group": "Cmcm", "property": "refractive index and optical absorption", "method": {"name": "r²SCAN+rVV10 by independent particles, moved to HSE06's gap, without excitons, local fields, phonons or spin–orbit coupling", "program": "dft", "known_error": "We have no test on magnets, and in our tests on 54 other crystals with direct gaps over 1.2 eV, it missed the refractive index measured below the gap by 3% on average."}, "notes": ["Spin–orbit coupling, which is left out, splits a partly filled f shell, and may change the gap and this spectrum markedly.", "The onsets share the error of HSE06's gap. We have no test on such magnets, and in our tests on four magnetic dioxides of actinides HSE06 missed the measured gap by 0.3 eV on average.", "Coordinates of k are in the reciprocal axes of the conventional cell.", "The remaining notes are on the crystal's structure and ground state.", "Few compounds of Pa have been made, so a missing competing phase is likelier than usual.", "A partly filled 5f shell has several states in r²SCAN, and a calculation can end in one that is up to 0.1 eV per atom above the lowest, with another gap and another ranking of the magnetic orders.", "r²SCAN puts the filled 5f levels of protactinium too high and the empty ones too low, so the real gap may be much wider than r²SCAN's.", "With spin–orbit coupling a gap in r²SCAN+rVV10 is usually too narrow, so it needn't be nearer the real one than the gap without.", "r²SCAN+rVV10 can choose the wrong magnetic order, or give one to a crystal that really has none."], "caution": "Some of these results are doubtful; see the notes after them.", "values": {"refractive_index_at_long_wavelengths": 2.0, "electronic_permittivity": 4.01, "refractive_index_at_589_nm": 2.18, "refractive_index_at_589_nm_by_polarisation": {"along a": 2.03, "along b": 2.11, "along c": 2.4}, "birefringence_at_long_wavelengths": 0.104, "birefringence_at_589_nm": 0.375, "abbe_number": null, "onset_of_direct_absorption_at_1_per_μm_eV": 1.89, "onset_above_band_gap_eV": 0.01, "onset_of_direct_absorption_at_10_per_μm_eV": 2.19, "direct_absorption_at_589_nm_per_μm": 2.6, "efficiency_of_an_ideal_solar_cell_0.5_μm_thick_by_direct_absorption_percent": 18.6}, "structure": {"cell": {"a": 12.945, "b": 9.285, "c": 7.388}, "sites": [["Cs", "8g", 0.1572, 0.16, 0.25], ["Pa", "4c", 0, 0.5866, 0.25], ["S", "4c", 0, 0.8581, 0.25], ["S", "8e", 0.3617, 0, 0]], "relaxed_in": "r²SCAN+rVV10", "starting_structure": "a calculated one from the Alexandria database"}, "ground_state": {"method": "r²SCAN+rVV10", "program": "dft", "energy_above_hull_meV_per_atom": 62, "magnetic_order": "ferromagnetic", "kind_of_order_is_decided_in_this_method": false}, "notes_on_the_results": {"notes": ["Every transition is moved up by 1.37 eV, which makes the least direct gap 1.89 eV, as in HSE06. That is also its band gap, to within 0.02 eV.", "The transition across r²SCAN+rVV10's least direct gap, at a point near k = (0, 0.67, 0), is forbidden or nearly so: its Kane energy 2|p|²/m is under 0.01 eV. The first transition at that point whose mean Kane energy is 1 eV or more lies 2.87 eV higher.", "Some polarisation reaches 1 per μm at 1.89 eV, and at 2.07 eV all of them do, a spread of 0.19 eV. By axis, it is first reached at 2.07 eV along a, 1.96 eV along b and 1.89 eV along c.", "Up to 9 eV, the mean ε₂, smoothed by 0.1 eV, has 6 peaks, of which the lowest in energy and the most prominent are 0.93 at 2.2 eV, 3.5 at 5.4 eV, 5.4 at 6.8 eV and 4.3 at 8.5 eV.", "Light of 589 nm lies above the direct gap, so the index there is the real part of a complex one, which we haven't tested and which can change fast with the wavelength. The mean index doesn't rise from 656 nm to 486, where it is 2.22 and 2.01, so it has no Abbe number.", "Sunlight (AM1.5G) offers 17.6 mA/cm² above the band gap of 1.87 eV, of which a film 500 nm thick on a mirror, with no reflection at its front, absorbs 12.9. With only the radiative loss of a perfect absorber with that gap, a film's efficiency would be 18.6%. That is as uncertain as the absorption near the edge.", "The shift exceeds the gap that it corrects, so the strength of the absorption near the edge is uncertain. Where that absorption is strong, the index is uncertain too, even at long wavelengths. In a magnet one shift for all transitions is crude, and those within an ion's own shell, which colour many such crystals, are missing. With Pa, spin–orbit coupling could lower the edge by anything from almost nothing to about 1.2 eV, and no value from this spectrum is corrected for that. If p, d or f levels of Pa form a band edge, spin–orbit coupling mixes them, which can brighten a weak or forbidden transition, though not one that parity forbids, and can shrink the spread between polarisations. r²SCAN+rVV10 misplaces the f levels of Pa, so the transitions from or to them are unreliable.", "The remaining notes are on the crystal's structure and ground state.", "The crystal lies 62 meV per atom above another structure of this formula, one built by analogy with a form of K₂PaS₃, in space group C2/m.", "The ground state's moments on protactinium are the spins alone, without the orbital moments that spin–orbit coupling brings. The real moments on protactinium, and their order, may be quite different, or they may vanish.", "The magnetic order is undecided, since the lowest states are too close to rank with confidence."]}, "run_times": {"this_property": ["HSE06 single point with band energies (12 atoms, 3×3×3 k-mesh, bands at 6 k-points, spin-polarised): 7.1 min on 16 vCPUs (Intel Xeon).", "HSE06 single point with band energies (12 atoms, 3×3×3 k-mesh, bands at 6 k-points, spin-polarised): 5.0 min on 32 vCPUs (Intel Xeon).", "PBEsol+U single point, 2 runs (12 atoms, 8 k-points, spin-polarised): 35 to 41 s each on 4 vCPUs (Intel Xeon).", "PBEsol+U search for the lowest filling of the orbitals (12 atoms, 8 k-points, spin-polarised, light settings): 30 s on 4 vCPUs (Intel Xeon).", "r²SCAN+rVV10 single point with independent-particle optics, 2 runs (12 atoms, 96 k-points, spin-polarised): 33 s (1 k-point for the optics, 45 empty bands) and 15 min (99 empty bands, k·p interpolation between the k-points) on 16 vCPUs (Intel Xeon).", "Together these used 8.8 vCPU-hours."]}}